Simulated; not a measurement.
{"formula": "Zn2WO4", "space_group": "C2/c", "property": "point defect", "of": {"defect": "F on O's site", "site": ["O", "8f", 0.1512, 0.2948, 0.676]}, "method": {"name": "HSE06 supercell at one k-point, with the atoms held where r²SCAN left them after a search in PBEsol, and corrected for its size", "program": "VASP 6.6.1, with our DFT code for the band gap and the permittivities, and pydefect 0.10.1 for the correction"}, "notes": ["The study in r²SCAN has these doubts. A charge more negative than −1 would be unusual for this defect, and isn't counted. Its last electrons may be trapped on the host's atoms beside it. Whether a charge more negative than −1 is stable isn't known, since that turns on an energy that this method can't give. The hybrid ran only on its structures, so a level beside a charge of −2 isn't settled here either.", "Only the nearest neighbours are listed, so longer bonds may be left out.", "The remaining notes are on the crystal's structure and ground state.", "The gap in r²SCAN is typically 20 to 30% too narrow, by our tests."], "caution": "Some of these results are doubtful; see the notes after them.", "values": {"host_band_gap_eV": 1.87, "stable_charges": [1, 0, -1], "further_charges_may_be_stable": true, "transition_levels": [{"charges": "+1/0", "above_valence_band_eV": 0.69, "below_conduction_band_eV": 1.18}, {"charges": "0/-1", "above_valence_band_eV": 1.12, "below_conduction_band_eV": 0.75}]}, "structure": {"cell": {"a": 7.924, "b": 10.906, "c": 4.787, "beta": 115.23}, "sites": [["Zn", "8f", 0.1433, 0.1192, 0.4662], ["W", "4e", 0, 0.6029, 0.25], ["O", "8f", 0.1522, 0.4502, 0.1577], ["O", "8f", 0.1512, 0.2948, 0.676]], "relaxed_in": "r²SCAN", "starting_structure": "a calculated one from the Open Quantum Materials Database"}, "ground_state": {"method": "r²SCAN", "program": "our DFT code", "energy_above_hull_meV_per_atom": 92, "magnetic_order": "none"}, "notes_on_the_results": {"notes": ["Charges from +1 to −3 were calculated, in a supercell of 70 atoms whose images lie 10.2 Å apart. There, at one mean-value k-point, away from Γ, VASP relaxed 20 defect structures with PBEsol, and then, with r²SCAN, the best at each charge that the defect held. A relaxation stops, often at its first step in the second functional, once it is predicted to gain under 4 meV more in the first or 8 meV in the second, and that gain is counted. One that runs out of steps may have up to 50 meV left. The size correction (after Kumagai and Oba) uses a static permittivity of 13 to 31 by axis. Of two sites it is on the one that is lowest at a charge of +1, by 0.17 eV in PBEsol. Its other charges were started only there, and on another site its levels may differ.", "VASP then ran HSE06 on four of the defect's structures and on the perfect cell, with the atoms held. Those are the states that were stable in r²SCAN or might become so, and the hybrid hasn't tested any other charge. The valence-band top is the perfect cell's highest level, moved by r²SCAN's step from its k-point to the true top, and the gap of 1.9 eV is HSE06's by our DFT code. These values leave out spin–orbit coupling, which narrows the ground state's gap by 0.05 eV.", "As the Fermi level rises through the gap, the defect's charge seems to go from +1 to 0, then −1, then −2. (+1/0) lies 0.69 eV above the valence-band top and 1.18 eV below the conduction-band bottom. (0/−1) lies 1.12 eV above the valence-band top and 0.75 eV below the conduction-band bottom. (−1/−2) isn't settled, and came out 1.40 eV above the valence-band top and 0.47 eV below the conduction-band bottom.", "Counting from the valence-band top, the study from r²SCAN's energies, in the same gap, has (+1/0) at 0.82 eV; (0/−1) at 1.01 eV; (−1/−2) at 1.34 eV. Not all of that study's levels are settled.", "At a charge of +1, it has 1 W at 1.91 Å, where O had 1 W at 1.78 Å and 1 Zn at 2.15 Å (of which 1 Zn is now 2.51 Å away). At a charge of 0, with one unpaired electron and 82% of the atoms' spin on one W, it has 1 W at 2.01 Å and 2 Zn at 2.27 to 2.37 Å, where O had 1 W at 1.78 Å and 2 Zn at 2.15 to 2.22 Å. At a charge of −1, it has 1 W at 2.07 Å and 2 Zn at 2.22 to 2.43 Å, where O had 1 W at 1.78 Å and 2 Zn at 2.15 to 2.22 Å. At a charge of −2, with one unpaired electron and 79% of the atoms' spin on two W, it has 1 W at 2.11 Å and 2 Zn at 2.19 to 2.35 Å, where O had 1 W at 1.78 Å and 2 Zn at 2.15 to 2.22 Å."], "on_the_method": {"known_error": "Twenty donors' levels were 0.13 eV from measured ones on average, but the eight deeper than 0.1 eV were 0.3 off and the worst 1.2."}}, "run_times": {"this_property": ["Our DFT code, r²SCAN single point (14 atoms, 60 k-points): 7 s on 4 vCPUs (AMD EPYC).", "Our DFT code, HSE06 single point with band energies (14 atoms, 90 k-points, bands at 4 k-points): 2.4 min on 16 vCPUs (AMD EPYC).", "Our DFT code, r²SCAN single point with band energies (14 atoms, 96 k-points, bands at 4 k-points): 11 s on 4 vCPUs (AMD EPYC).", "Our DFT code, r²SCAN DFPT Γ-point phonons, permittivity and Born charges with their ground state (14 atoms, 144 k-points, further k-points of its own for the field's response): 2.7 min on 16 vCPUs (AMD EPYC).", "pydefect, finite-size charge corrections, 24 runs: 2 to 3 s each on 4 vCPUs (AMD EPYC), summing to 54 s.", "Its runs, timed or not, include those on the perfect crystal, and the semilocal search for the defect's structures."]}}